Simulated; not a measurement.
{"formula": "Sr3Mg2Cu2As4", "space_group": "P-3m1", "property": "point defect", "of": {"defect": "C on As's site", "site": ["As", "2d", "1/3", "2/3", 0.6113]}, "method": {"name": "r²SCAN supercell at one k-point, searched from several starting structures in PBEsol, corrected for its size, and set against HSE06's band edges", "program": "VASP 6.6.1, with our DFT code for the band edges and the permittivity, and pydefect 0.10.1 for the correction", "known_error": "Twenty-four acceptors' levels were 0.26 eV from measured ones on average, and mostly too deep; formation energies were 0.5 eV off for Schottky and Frenkel pairs, nearly all in halides, and a like calculation of neutral oxygen vacancies was 0.8 eV off."}, "notes": ["Charges from +1 to −1 were calculated, in a supercell of 77 atoms whose images lie 11.4 Å apart. There, at one mean-value k-point, away from Γ, VASP relaxed nine defect structures with PBEsol, and then, with r²SCAN, the best at each charge that the defect held. A relaxation stops, often at its first step in the second functional, once it is predicted to gain under 4 meV more in the first or 8 meV in the second, and that gain is counted. One that runs out of steps may have up to 50 meV left. The size correction (after Kumagai and Oba) uses a static permittivity of 15.8 to 16.1 by axis. Of two sites it is on the one that is lowest at a charge of −1, by 0.77 eV in PBEsol. Its other charges were started only there, and on another site its levels may differ.", "Only the nearest neighbours are listed, so longer bonds may be left out."], "structure": {"cell": {"a": 4.317, "c": 15.979}, "sites": [["Sr", "1a", 0, 0, 0], ["Sr", "2c", 0, 0, 0.265], ["Mg", "2d", "1/3", "2/3", 0.4405], ["Cu", "2d", "1/3", "2/3", 0.867], ["As", "2d", "1/3", "2/3", 0.1325], ["As", "2d", "1/3", "2/3", 0.6113]], "relaxed_in": "r²SCAN", "starting_structure": "a calculated one from the Alexandria database"}, "values": {"host_band_gap_eV": 1.0, "stable_charges": [0, -1], "transition_levels": [{"charges": "0/-1", "above_valence_band_eV": 0.02, "below_conduction_band_eV": 0.98, "kind": "shallow acceptor"}], "formation_energy_with_fermi_level_at_valence_band_top_eV": {"0": 2.65, "-1": 2.67}, "formation_energy_with_fermi_level_in_mid_gap_eV": 2.17, "growth_for_these_energies": {"favours_the_defect": "most", "chemical_potentials_from_elements_at_0_K_eV": {"C": 0.0, "As": -1.53}, "in_equilibrium_with": ["the phases into which the crystal would decompose, in its place", "elemental C", "elemental Cu", "solid SrCuAs from the Materials Project", "solid SrMg₂As₂ from the Materials Project", "solid Sr₂MgAs₂ from OQMD"]}}, "ground_state": {"method": "r²SCAN", "program": "our DFT code", "energy_above_hull_meV_per_atom": 7, "magnetic_order": "none"}, "notes_on_the_results": {"notes": ["Aligned by the mean electrostatic potential, HSE06's valence-band top lies 0.31 eV below r²SCAN's, and its conduction-band bottom 0.11 eV above r²SCAN's, whose gap is 0.58 eV with the supercell's settings. Unless it is said below, a deep level stays put while those edges move, so its depth changes by that edge's shift.", "The level (0/−1) is shallow: no deeper state of its hole was found by a search that began in PBEsol, and a hydrogen-like model with a calculated band mass of 0.3 free-electron masses binds it by roughly 0.016 eV.", "At a charge of −1, it has 4 Mg at 2.21 to 2.43 Å and 3 Sr at 3.12 Å, where As had 4 Mg at 2.63 to 2.73 Å and 3 Sr at 3.18 Å.", "These energies put the crystal 7 meV per atom above its competing phases of other formulas, which is within the functional's error, so it is taken as level with them, which narrows the chemical potentials' range or fixes them.", "The remaining notes are on the crystal's structure and ground state.", "At its size, the gap in r²SCAN is typically 20 to 40% too narrow, by our tests, and can be under half the real one."]}, "run_times": {"this_property": ["Our DFT code, r²SCAN single point (11 atoms, 54 k-points): 9 s on 4 vCPUs (AMD EPYC).", "Our DFT code, HSE06 single point with band energies, 2 runs (11 atoms, 98 k-points, bands at 1 k-point): 71 to 73 s each on 16 vCPUs (AMD EPYC).", "Our DFT code, r²SCAN single point with band energies (11 atoms, 98 k-points, bands at 4 k-points): 9 s on 4 vCPUs (AMD EPYC).", "Our DFT code, r²SCAN DFPT Γ-point phonons, permittivity and Born charges with their ground state (11 atoms, 98 k-points, 242-point k-mesh for the density and further k-points of its own for the field's response): 2.4 min on 16 vCPUs (AMD EPYC).", "pydefect, finite-size charge corrections, 8 runs: 2 to 3 s each on 4 vCPUs, summing to 18 s.", "Its runs, timed or not, include those on the perfect crystal, and any on an element, but not those behind its hull of competing phases."]}}